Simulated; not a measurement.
{"series": "Fluorite oxides with 2 Ca on cation sites and 2 anion vacancies, in a cell of 32 formula units, stress-free", "what_changes": "the host", "about": "These values are gathered from the members' own records, and the series may have further members that aren't given here. A pair of members is compared in the methods that have both. The methods disagree on it if two put it in opposite orders, each by more than any stated margin, and it's otherwise too close to tell if one is within that margin. Signs are counted likewise. A percentage is null where the mean size is within the margin. Agreement between methods doesn't show that they're right.", "quantities": [{"quantity": "the monoclinic (P2₁/c) phase's energy over the polar phase's, in meV per formula unit", "methods_and_checks": ["DFT, from structures that the learned potential PET-MAD proposed. Each semilocal functional has its own relaxations, and any other method is a single point on those of r²SCAN+rVV10. The nearest checks against measurements follow, for r²SCAN+rVV10. The tetragonal phase's energy over the monoclinic's at 0 K, against the heats of that change in hot HfO2 and ZrO2: 28% too high on 2 values (mark 30%); the change is 98% off. This missed our marks. Whether the dopants with which one lab found a high remanent polarisation (Y, La, Sr, Ba, Nd, Sm and Er) favour polar over monoclinic HfO2, at 6.25%, more than those with a low one (Al, Ga, In, Mg, Co and Ni): 42 of 42 pairs go the right way. This met our marks. The order within either group wasn't tested. Which way HfO2's phases move with more Y, Sr, Ba, Mg or Ce, against experiment: 5 of 6 go the right way. This met our marks. The wrong one is Mg's."], "members": [{"member": "Hf0.5Zr0.5O2", "r²SCAN": -40.8, "PBEsol": -41.7, "LDA": -29.4, "HSE06": -53.0}, {"member": "HfO2", "r²SCAN": -43.1, "PBEsol": -42.9, "LDA": -31.8, "HSE06": -54.0}, {"member": "ZrO2", "note": "The polar phase isn't kept in LDA. Its own record lists a doubt. The cell that is listed as the polar phase is strongly distorted, and lies 42% of the way to the tetragonal phase.", "r²SCAN": -35.4, "PBEsol": -36.3, "HSE06": -47.4}, {"member": "Hf0.75Zr0.25O2", "r²SCAN": -45.1, "PBEsol": -45.0, "LDA": -33.3, "HSE06": -55.3}, {"member": "Hf0.25Zr0.75O2", "r²SCAN": -40.7, "PBEsol": -42.2, "LDA": -29.6, "HSE06": -52.6}]}, {"quantity": "the tetragonal (P4₂/nmc) phase's energy over the polar phase's, in meV per formula unit", "methods_and_checks": ["DFT, from structures that the learned potential PET-MAD proposed. Each semilocal functional has its own relaxations, and any other method is a single point on those of r²SCAN+rVV10. The nearest checks against measurements follow, for r²SCAN+rVV10. The tetragonal phase's energy over the monoclinic's at 0 K, against the heats of that change in hot HfO2 and ZrO2: 28% too high on 2 values (mark 30%); the change is 98% off. This missed our marks. Whether the dopants with which one lab found a high remanent polarisation (Y, La, Sr, Ba, Nd, Sm and Er) favour polar over monoclinic HfO2, at 6.25%, more than those with a low one (Al, Ga, In, Mg, Co and Ni): 42 of 42 pairs go the right way. This met our marks. The order within either group wasn't tested. Which way HfO2's phases move with more Y, Sr, Ba, Mg or Ce, against experiment: 5 of 6 go the right way. This met our marks. The wrong one is Mg's."], "members": [{"member": "Hf0.5Zr0.5O2", "note": "Its own record lists a doubt. The cell that is listed as tetragonal is so only on average. It has distorted with the cell's own period, and only 49% of the Hf and Zr that could have eight bonds keep them. An undistorted tetragonal phase would lie higher.", "r²SCAN": -16.2, "PBEsol": -19.0, "LDA": -29.4, "HSE06": -18.0}, {"member": "HfO2", "note": "Its own record lists a doubt. The cell that is listed as tetragonal is so only on average. It has distorted with the cell's own period, and only 36% of the Hf and Zr that could have eight bonds keep them. An undistorted tetragonal phase would lie higher.", "r²SCAN": -7.0, "PBEsol": -9.9, "LDA": -16.2, "HSE06": -11.3}, {"member": "ZrO2", "note": "The polar phase isn't kept in LDA. Its own record lists a doubt. The cell that is listed as the polar phase is strongly distorted, and lies 42% of the way to the tetragonal phase.", "r²SCAN": -19.2, "PBEsol": -21.4, "HSE06": -18.3}, {"member": "Hf0.75Zr0.25O2", "note": "Its own record lists a doubt. The cell that is listed as tetragonal is so only on average. It has distorted with the cell's own period, and only 44% of the Hf and Zr that could have eight bonds keep them. An undistorted tetragonal phase would lie higher.", "r²SCAN": -11.7, "PBEsol": -14.3, "LDA": -23.1, "HSE06": -14.2}, {"member": "Hf0.25Zr0.75O2", "note": "Its own record lists a doubt. The cell that is listed as tetragonal is so only on average. It has distorted with the cell's own period, and only 49% of the Hf and Zr that could have eight bonds keep them. An undistorted tetragonal phase would lie higher.", "r²SCAN": -21.5, "PBEsol": -24.5, "LDA": -36.1, "HSE06": -23.1}]}, {"quantity": "the polar phase's gap, in eV", "methods_and_checks": ["DFT, from structures that the learned potential PET-MAD proposed. Each semilocal functional has its own relaxations, and any other method is a single point on those of r²SCAN+rVV10. The gap counts a defect's level. The nearest checks against measurements follow. The HSE06 gap, against a film of Hf0.5Zr0.5O2: 6% too high on 1 value (mark 10%). This met our marks."], "members": [{"member": "Hf0.5Zr0.5O2", "r²SCAN+rVV10": 3.95, "r²SCAN": 4.03, "PBEsol": 3.55, "LDA": 3.52, "HSE06": 5.09}, {"member": "HfO2", "r²SCAN+rVV10": 4.0, "r²SCAN": 4.09, "PBEsol": 3.59, "LDA": 3.55, "HSE06": 5.15}, {"member": "ZrO2", "note": "The polar phase isn't kept in LDA. Its own record lists a doubt. The cell that is listed as the polar phase is strongly distorted, and lies 42% of the way to the tetragonal phase.", "r²SCAN+rVV10": 4.22, "r²SCAN": 4.22, "PBEsol": 3.72, "HSE06": 5.34}, {"member": "Hf0.75Zr0.25O2", "r²SCAN+rVV10": 3.92, "r²SCAN": 4.0, "PBEsol": 3.53, "LDA": 3.49, "HSE06": 5.07}, {"member": "Hf0.25Zr0.75O2", "r²SCAN+rVV10": 3.91, "r²SCAN": 3.98, "PBEsol": 3.52, "LDA": 3.49, "HSE06": 5.05}], "agreement": {"margin": 0.03, "all methods": {"on_each_member's_sign": {"agree": 5, "disagree": 0}, "on_each_pair's_order": {"agree": 6, "disagree": 0, "too_close_to_tell": 4}}, "r²SCAN against r²SCAN+rVV10": {"on_each_member's_sign": {"agree": 5, "disagree": 0}, "on_each_pair's_order": {"agree": 8, "disagree": 0, "too_close_to_tell": 2}, "mean_difference": 0.064, "mean_absolute_difference_as_percent_of_the_mean_size": 1.6, "mean_absolute_difference_in_changes_between_members_as_percent_of_their_mean_size": 27.1}, "PBEsol against r²SCAN+rVV10": {"on_each_member's_sign": {"agree": 5, "disagree": 0}, "on_each_pair's_order": {"agree": 7, "disagree": 0, "too_close_to_tell": 3}, "mean_difference": -0.418, "mean_absolute_difference_as_percent_of_the_mean_size": 10.5, "mean_absolute_difference_in_changes_between_members_as_percent_of_their_mean_size": 34.3}, "HSE06 against r²SCAN+rVV10": {"on_each_member's_sign": {"agree": 5, "disagree": 0}, "on_each_pair's_order": {"agree": 8, "disagree": 0, "too_close_to_tell": 2}, "mean_difference": 1.14, "mean_absolute_difference_as_percent_of_the_mean_size": 28.5, "mean_absolute_difference_in_changes_between_members_as_percent_of_their_mean_size": 10.0}, "LDA against r²SCAN+rVV10": {"on_each_member's_sign": {"agree": 4, "disagree": 0}, "on_each_pair's_order": {"agree": 2, "disagree": 0, "too_close_to_tell": 4}, "mean_difference": -0.432, "mean_absolute_difference_as_percent_of_the_mean_size": 11.0, "mean_absolute_difference_in_changes_between_members_as_percent_of_their_mean_size": 30.0}}}, {"quantity": "the barrier to uniform reversal by the tetragonal structure, in meV per formula unit", "methods_and_checks": ["DFT, from structures that the learned potential PET-MAD proposed. Each semilocal functional has its own relaxations, and any other method is a single point on those of r²SCAN+rVV10. A barrier is its top over the starting state, so it leaves out the larger climb from any lower structure on the way. Barriers have no measured values. The nearest checks against measurements follow, for r²SCAN+rVV10. The steepest slope of a uniform reversal's energy against its polarisation, on the route where it's least, against the coercive fields along c of (111) HfO2 films with Ce, Y or Zr: 7.7 times as large on 5 values (mark 50%). This missed our marks. Films switch by nuclei and moving walls."], "members": [{"member": "Hf0.5Zr0.5O2", "r²SCAN+rVV10": 46.2, "r²SCAN": 46.5, "PBEsol": 43.5, "LDA": 39.7, "HSE06": 45.0}, {"member": "HfO2", "r²SCAN+rVV10": 57.9, "r²SCAN": 56.0, "PBEsol": 53.2, "LDA": 54.0, "HSE06": 51.4}, {"member": "ZrO2", "note": "No value, as the reversed state relaxed to a structure nearer to the tetragonal phase."}, {"member": "Hf0.75Zr0.25O2", "r²SCAN+rVV10": 53.4, "r²SCAN": 51.2, "PBEsol": 48.7, "LDA": 48.8, "HSE06": 48.2}, {"member": "Hf0.25Zr0.75O2", "note": "No value, as the reversed state relaxed to a structure nearer to the tetragonal phase."}], "agreement": {"margin": 2.0, "all methods": {"on_each_member's_sign": {"agree": 3, "disagree": 0}, "on_each_pair's_order": {"agree": 3, "disagree": 0}}, "r²SCAN against r²SCAN+rVV10": {"on_each_member's_sign": {"agree": 3, "disagree": 0}, "on_each_pair's_order": {"agree": 3, "disagree": 0}, "mean_difference": -1.27, "mean_absolute_difference_as_percent_of_the_mean_size": 2.8, "mean_absolute_difference_in_changes_between_members_as_percent_of_their_mean_size": 21.4}, "PBEsol against r²SCAN+rVV10": {"on_each_member's_sign": {"agree": 3, "disagree": 0}, "on_each_pair's_order": {"agree": 3, "disagree": 0}, "mean_difference": -4.03, "mean_absolute_difference_as_percent_of_the_mean_size": 7.7, "mean_absolute_difference_in_changes_between_members_as_percent_of_their_mean_size": 17.1}, "LDA against r²SCAN+rVV10": {"on_each_member's_sign": {"agree": 3, "disagree": 0}, "on_each_pair's_order": {"agree": 3, "disagree": 0}, "mean_difference": -5.0, "mean_absolute_difference_as_percent_of_the_mean_size": 9.5, "mean_absolute_difference_in_changes_between_members_as_percent_of_their_mean_size": 22.2}, "HSE06 against r²SCAN+rVV10": {"on_each_member's_sign": {"agree": 3, "disagree": 0}, "on_each_pair's_order": {"agree": 3, "disagree": 0}, "mean_difference": -4.3, "mean_absolute_difference_as_percent_of_the_mean_size": 8.2, "mean_absolute_difference_in_changes_between_members_as_percent_of_their_mean_size": 45.3}}}, {"quantity": "the barrier to uniform reversal across the cation planes, in meV per formula unit", "methods_and_checks": ["DFT, from structures that the learned potential PET-MAD proposed. Each semilocal functional has its own relaxations, and any other method is a single point on those of r²SCAN+rVV10. A barrier is its top over the starting state, so it leaves out the larger climb from any lower structure on the way. Barriers have no measured values. The nearest checks against measurements follow, for r²SCAN+rVV10. The steepest slope of a uniform reversal's energy against its polarisation, on the route where it's least, against the coercive fields along c of (111) HfO2 films with Ce, Y or Zr: 7.7 times as large on 5 values (mark 50%). This missed our marks. Films switch by nuclei and moving walls."], "members": [{"member": "Hf0.5Zr0.5O2", "r²SCAN+rVV10": 142.1, "r²SCAN": 151.2, "PBEsol": 142.2, "LDA": 142.4, "HSE06": 166.7}, {"member": "HfO2", "r²SCAN+rVV10": 154.9, "r²SCAN": 164.2, "PBEsol": 154.2, "LDA": 153.7, "HSE06": 178.7}, {"member": "ZrO2", "note": "The polar phase isn't kept in LDA. Its own record lists a doubt. The cell that is listed as the polar phase is strongly distorted, and lies 42% of the way to the tetragonal phase.", "r²SCAN": 160.8, "PBEsol": 152.9, "HSE06": 180.5}, {"member": "Hf0.75Zr0.25O2", "r²SCAN+rVV10": 147.0, "r²SCAN": 156.3, "PBEsol": 147.3, "LDA": 146.8, "HSE06": 172.6}, {"member": "Hf0.25Zr0.75O2", "r²SCAN+rVV10": 133.7, "r²SCAN": 142.8, "PBEsol": 134.9, "LDA": 134.8, "HSE06": 159.4}]}, {"quantity": "the barrier on the lowest free path found, in meV per formula unit", "methods_and_checks": ["DFT, from structures that the learned potential PET-MAD proposed. Each semilocal functional has its own relaxations, and any other method is a single point on those of r²SCAN+rVV10. A barrier is its top over the starting state, so it leaves out the larger climb from any lower structure on the way. On a free path the rows of atoms needn't reverse in step, so its barrier depends on the cell's size. The main method is r²SCAN+rVV10. The other methods have only the saddle that is highest in the main one. Barriers have no measured values. The nearest checks against measurements follow, for r²SCAN+rVV10. The steepest slope of a uniform reversal's energy against its polarisation, on the route where it's least, against the coercive fields along c of (111) HfO2 films with Ce, Y or Zr: 7.7 times as large on 5 values (mark 50%). This missed our marks. Films switch by nuclei and moving walls."], "members": [{"member": "Hf0.5Zr0.5O2", "r²SCAN+rVV10": 27.0, "r²SCAN": 31.9, "PBEsol": 28.5, "LDA": 27.0, "HSE06": 37.7}, {"member": "HfO2", "r²SCAN+rVV10": 26.6, "r²SCAN": 31.5, "PBEsol": 28.0, "LDA": 26.5, "HSE06": 36.7}, {"member": "ZrO2", "note": "The polar phase isn't kept in LDA. Not every route had a reversed state to search towards. The free path began as the route with the layers changing roles. Its own record lists a doubt. The cell that is listed as the polar phase is strongly distorted, and lies 42% of the way to the tetragonal phase. On the route with the layers changing roles, in r²SCAN+rVV10, r²SCAN and PBEsol, an atom ends on another site than its own, as when it fills a vacancy. That hop is part of the route's energies and of the charge that it moves.", "r²SCAN": 19.6, "PBEsol": 20.6, "HSE06": 20.7}, {"member": "Hf0.75Zr0.25O2", "r²SCAN+rVV10": 26.1, "r²SCAN": 30.9, "PBEsol": 27.9, "LDA": 26.6, "HSE06": 36.6}, {"member": "Hf0.25Zr0.75O2", "note": "Not every route had a reversed state to search towards.", "r²SCAN+rVV10": 26.7, "r²SCAN": 31.6, "PBEsol": 28.0, "LDA": 27.0, "HSE06": 37.0}]}, {"quantity": "the polarisation that reverses by the tetragonal structure, in μC/cm²", "methods_and_checks": ["DFT, from structures that the learned potential PET-MAD proposed. Each semilocal functional has its own relaxations, and any other method is a single point on those of r²SCAN+rVV10. The nearest checks against measurements follow, for r²SCAN+rVV10. The polarisation by the tetragonal route, against spontaneous ones inferred from Y-doped HfO2 films: 12% off on 3 values (mark 20%). This met our marks. That polarisation, against √3 times the remanent one of (111) HfO2 films with Ce, Y or Zr: 2.1 times as large on 5 values (mark 20%); the changes are 46% off; 2 of 2 go the right way. This missed our marks. A remanent value counts only the part of a film that is polar and switches."], "members": [{"member": "Hf0.5Zr0.5O2", "r²SCAN+rVV10": 43.4, "r²SCAN": 42.2, "PBEsol": 44.4, "LDA": 45.4}, {"member": "HfO2", "r²SCAN+rVV10": 44.6, "r²SCAN": 43.3, "PBEsol": 45.1, "LDA": 47.1}, {"member": "ZrO2", "note": "No value, as the reversed state relaxed to a structure nearer to the tetragonal phase."}, {"member": "Hf0.75Zr0.25O2", "r²SCAN+rVV10": 44.6, "r²SCAN": 43.3, "PBEsol": 45.2, "LDA": 46.9}, {"member": "Hf0.25Zr0.75O2", "note": "No value, as the reversed state relaxed to a structure nearer to the tetragonal phase."}], "agreement": {"margin": 0.3, "all methods": {"on_each_member's_sign": {"agree": 3, "disagree": 0}, "on_each_pair's_order": {"agree": 2, "disagree": 0, "too_close_to_tell": 1}}, "r²SCAN against r²SCAN+rVV10": {"on_each_member's_sign": {"agree": 3, "disagree": 0}, "on_each_pair's_order": {"agree": 2, "disagree": 0, "too_close_to_tell": 1}, "mean_difference": -1.27, "mean_absolute_difference_as_percent_of_the_mean_size": 2.9, "mean_absolute_difference_in_changes_between_members_as_percent_of_their_mean_size": 8.3}, "PBEsol against r²SCAN+rVV10": {"on_each_member's_sign": {"agree": 3, "disagree": 0}, "on_each_pair's_order": {"agree": 2, "disagree": 0, "too_close_to_tell": 1}, "mean_difference": 0.7, "mean_absolute_difference_as_percent_of_the_mean_size": 1.6, "mean_absolute_difference_in_changes_between_members_as_percent_of_their_mean_size": 41.7}, "LDA against r²SCAN+rVV10": {"on_each_member's_sign": {"agree": 3, "disagree": 0}, "on_each_pair's_order": {"agree": 2, "disagree": 0, "too_close_to_tell": 1}, "mean_difference": 2.27, "mean_absolute_difference_as_percent_of_the_mean_size": 5.1, "mean_absolute_difference_in_changes_between_members_as_percent_of_their_mean_size": 41.7}}}, {"quantity": "the polarisation that reverses across the cation planes, in μC/cm²", "methods_and_checks": ["DFT, from structures that the learned potential PET-MAD proposed. Each semilocal functional has its own relaxations, and any other method is a single point on those of r²SCAN+rVV10. The nearest checks against measurements follow, for r²SCAN+rVV10. The polarisation by the tetragonal route, against spontaneous ones inferred from Y-doped HfO2 films: 12% off on 3 values (mark 20%). This met our marks. That polarisation, against √3 times the remanent one of (111) HfO2 films with Ce, Y or Zr: 2.1 times as large on 5 values (mark 20%); the changes are 46% off; 2 of 2 go the right way. This missed our marks. A remanent value counts only the part of a film that is polar and switches."], "members": [{"member": "Hf0.5Zr0.5O2", "r²SCAN+rVV10": 64.1, "r²SCAN": 65.0, "PBEsol": 63.9, "LDA": 64.2}, {"member": "HfO2", "r²SCAN+rVV10": 64.8, "r²SCAN": 65.6, "PBEsol": 64.5, "LDA": 64.4}, {"member": "ZrO2", "note": "The polar phase isn't kept in LDA. Its own record lists a doubt. The cell that is listed as the polar phase is strongly distorted, and lies 42% of the way to the tetragonal phase.", "r²SCAN": 76.8, "PBEsol": 76.7}, {"member": "Hf0.75Zr0.25O2", "r²SCAN+rVV10": 64.4, "r²SCAN": 65.2, "PBEsol": 64.1, "LDA": 64.3}, {"member": "Hf0.25Zr0.75O2", "r²SCAN+rVV10": 63.9, "r²SCAN": 64.7, "PBEsol": 63.7, "LDA": 64.0}]}]}